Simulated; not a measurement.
{"formula": "BaAmF5", "space_group": "C2/c", "property": "magnetic ground state among collinear orders", "method": {"name": "r²SCAN", "program": "dft", "known_error": "On compounds of Ce, Yb and the actinides in our tests, it told rightly whether a magnet has a net moment or is an antiferromagnet in 29 of 41, and gave moments to 30 of 43 that have no magnetic order."}, "notes": ["The moments are spins alone, and a site's is that within a sphere whose radius is about 0.4 of its atom's shortest bond.", "The values with spin–orbit coupling rest on a further run, with no atom moved and the spins started along c. All the others leave it out.", "One compound that might be among its lowest competing phases, Ba₄Am₃F₁₇ (structure by analogy, space group P1, with 48 atoms in its primitive cell), went uncalculated, so the energy above the hull may be too low.", "Nearly all the compounds of Am from which the hull is built are copies of like elements' compounds, so a missing competing phase is likelier than usual.", "A partly filled 5f shell has several states in r²SCAN, and a calculation can end in one that is up to 0.1 eV per atom above the lowest, with another gap and another ranking of the magnetic orders. In our tests against measurement, r²SCAN bound trivalent americium too weakly, by about 0.8 eV for each Am atom, and tetravalent by 0.4. So it can make americium divalent where it really isn't.", "The moments on americium are the spins alone, without the orbital moment. In trivalent americium, the usual kind, the orbital moment cancels the spin, so americium may really have no moment.", "r²SCAN puts the filled 5f levels of americium too high and the empty ones too low, so the real gap may be much wider than r²SCAN's, as it was by 1.5 to 2 eV in our tests of three dioxides.", "With spin–orbit coupling a gap in r²SCAN is usually too narrow, so it needn't be nearer the real one than the gap without."], "caution": "Some of these results are doubtful; see the notes after them.", "structure": {"cell": {"a": 4.506, "b": 16.578, "c": 6.026, "beta": 92.91}, "sites": [["Ba", "4e", 0, 0.176, 0.25], ["Am", "4e", 0, 0.4254, 0.25], ["F", "4e", 0, 0.8797, 0.25], ["F", "8f", 0.0133, 0.3121, 0.0061], ["F", "8f", 0.2273, 0.4606, 0.6007]], "relaxed_in": "r²SCAN", "starting_structure": "a guess, made by putting other elements into another crystal's structure, with its cell estimated from like compounds, by learned potentials and a fit to DFT's volumes"}, "values": {"magnetic_order": "antiferromagnetic", "kind_of_order_is_decided_in_this_method": true, "net_moment_μB_per_formula_unit": 0.0, "site_moments_μB": {"Am": [5.46, -5.46]}, "with_spin_orbit": {"sizes_of_spin_moments_μB": {"Am": 5.29}}, "without_it_on_the_same_k_points": {"sizes_of_spin_moments_μB": {"Am": 5.46}}, "list_of_orders": [{"order": "spins opposed in all of the Am–Am pairs at 3.90 Å, none at 4.51 Å and none at 6.88 Å", "energy_meV_per_magnetic_atom": -1.8}, {"order": "the ground state's order (spins opposed in all of the Am–Am pairs at 3.90 Å, none at 4.51 Å and all at 6.88 Å)", "energy_meV_per_magnetic_atom": -1.7}, {"order": "spins opposed in all of the Am–Am pairs at 3.90 Å, all at 4.51 Å and half at 6.88 Å", "energy_meV_per_magnetic_atom": -0.9}, {"order": "spins opposed in half of the Am–Am pairs at 3.90 Å, none at 4.51 Å and half at 6.88 Å", "energy_meV_per_magnetic_atom": -0.8}, {"order": "parallel spins", "energy_meV_per_magnetic_atom": 0}]}, "ground_state": {"method": "r²SCAN", "program": "dft", "energy_above_hull_meV_per_atom": 0}, "notes_on_the_results": {"notes": ["By their coarse meshes of k-points, the list's energies can be several meV off.", "Spins are opposed in all of the Am–Am pairs at 3.90 Å and in none at 4.51 Å. The spins form alternating (001) layers, 3.0 Å apart. The pairs that F bridges at over 140° are Am–F–Am at 4.51 Å (143°), all parallel.", "This is the lowest state found from nine collinear starts. The list's distances and energies, per Am, are from rougher runs with fewer k-points, on the structure relaxed from parallel spins. With the full k-points, and relaxed only where that promised a gain, this state lies 1.7 meV per Am below parallel spins. Relaxing this order promised next to no gain, so its structure is the one to which the parallel start relaxed. The list leaves out further states, from +0.1 up."]}}